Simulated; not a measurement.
{"formula": "TiVO3", "space_group": "P1", "property": "magnetic ordering temperature, exchange couplings and magnons", "method": {"name": "r²SCAN linear response, with a classical Monte Carlo", "program": "The DFT code and UppASD 6.0.2", "known_error": "On insulators it came within a fifth of the measured ordering temperature for 10 of 16 in our first test, but within a quarter for only 3 of 11 in a second, where it gave 0.5 to 5 times the measured one."}, "notes": ["The spins are turned slightly, with all the electrons free to relax, and the energy is mapped on E = −Σ J e·e over pairs of unit vectors, so a positive J favours parallel spins.", "The response is on a k-mesh of 144 points, with 212 empty bands and a smearing of 0.05 eV.", "The response leaves out the U with which the crystal was relaxed.", "The Curie–Weiss temperature is much rougher than an ordering temperature, and can have the wrong sign where couplings compete.", "A coupling's neighbours are the number of such pairs that an atom of its first site has, on average.", "With the same couplings, quantum spins S would have mean-field and Curie–Weiss temperatures (S + 1)/S times as large as these classical ones.", "An element's sites are numbered as they come in the structure.", "The remaining notes are on the crystal's structure and ground state.", "In our tests on oxides, the gap in r²SCAN with a U missed measured ones by 0.5 eV on average, and was about as often too wide as too narrow.", "r²SCAN+U can choose the wrong magnetic order, or give one to a crystal that really has none."], "caution": "Some of these results are doubtful; see the notes after them.", "values": {"curie_temperature_K": 209, "mean_field_temperature_K": 656, "curie_weiss_temperature_K": -683, "model_keeps_the_order": true, "magnon_bandwidth_meV": 159, "mean_spins_with_what_they_induce_μB": {"V1": 2.51, "V2": 2.55, "V3": 2.54, "V4": 2.52}, "chief_couplings": [{"pair": "V1–V3", "distance_Å": 2.72, "neighbours": 1, "spins": "opposed", "J_meV": -94.4}, {"pair": "V1–V3", "distance_Å": 3.54, "neighbours": 1, "spins": "opposed", "J_meV": -13.6}, {"pair": "V2–V4", "distance_Å": 2.93, "neighbours": 1, "spins": "opposed", "J_meV": -75.6}, {"pair": "V2–V4", "distance_Å": 2.95, "neighbours": 1, "spins": "opposed", "J_meV": -71.5}, {"pair": "V2–V3", "distance_Å": 2.95, "neighbours": 1, "spins": "opposed", "J_meV": -61.2}, {"pair": "V1–V4", "distance_Å": 3.55, "neighbours": 1, "spins": "opposed", "J_meV": -17.7}, {"pair": "V1–V4", "distance_Å": 3.55, "neighbours": 1, "spins": "opposed", "J_meV": -0.7}]}, "structure": {"cell": {"a": 5.063, "b": 5.511, "c": 7.532, "alpha": 83.23, "beta": 90.14, "gamma": 90.21}, "sites": [["Ti", "1a", 0, 0, 0], ["Ti", "1a", -0.0011, 0.4157, 0.706], ["Ti", "1a", 0.4902, 0.5313, 0.4903], ["Ti", "1a", 0.982, 0.3983, 0.2033], ["V", "1a", 0.4932, 0.907, 0.1939], ["V", "1a", 0.4991, 0.911, 0.6928], ["V", "1a", 0.4959, 0.5231, -0.002], ["V", "1a", 0.9957, 0.0235, 0.5023], ["O", "1a", 0.1357, 0.3682, 0.941], ["O", "1a", 0.1428, 0.0708, 0.2424], ["O", "1a", 0.1863, 0.7009, 0.5995], ["O", "1a", 0.305, 0.2378, 0.5961], ["O", "1a", 0.3255, 0.8765, 0.9416], ["O", "1a", 0.3272, 0.5518, 0.2559], ["O", "1a", 0.65, 0.8569, 0.4433], ["O", "1a", 0.6662, 0.5571, 0.7426], ["O", "1a", 0.7009, 0.2146, 0.0995], ["O", "1a", 0.8179, 0.71, 0.0977], ["O", "1a", 0.8299, 0.3737, 0.4414], ["O", "1a", 0.8573, 0.0681, 0.7612]], "relaxed_in": "r²SCAN+U (U = 1.4 eV on Ti and 1 eV on V)", "starting_structure": "a calculated one from the Materials Project"}, "ground_state": {"method": "r²SCAN+U", "program": "dft", "energy_above_hull_meV_per_atom": 29, "magnetic_order": "ferrimagnetic"}, "notes_on_the_results": {"notes": ["In this calculation it is an insulator, with a gap of 0.39 eV. That is judged on a k-mesh, between whose points so narrow a gap may close.", "All of one atom's couplings add up to: V1 +119, V2 +206, V3 +166, V4 +159 meV. In such a sum each counts as positive where it favours this order. The model fades them out between 7 and 14 Å, and each sum is of the faded ones, though the chief couplings are given whole. In the model, parallel spins lie 169 meV per spin above this order, with the structure held.", "In the model this order is stable against every small turn, so no spiral, canting or other order lies lower.", "The magnons are from linear spin-wave theory without anisotropy, and long waves travel at 34 km/s in the fastest direction and 16 in the slowest.", "The remaining notes are on the crystal's structure and ground state.", "The crystal lies 29 meV per atom above another structure of this formula, one from the Materials Project in space group R-3.", "Its opposed V moments are equal, as in an antiferromagnet, and it counts as ferrimagnetic only because no symmetry relates their sites."]}, "run_times": {"this_property": ["r²SCAN single point (20 atoms, 72 k-points, spin-polarised, light settings): 25 s on 16 vCPUs (AMD EPYC).", "r²SCAN single point with exchange couplings (20 atoms, 144 k-points, spin-polarised): 20 min on 16 vCPUs (AMD EPYC).", "UppASD, classical Heisenberg Monte Carlo temperature scan with the model's ground state and spin waves (4 spins and 434 couplings per cell, supercells of some thousands of spins): 25 s on 16 vCPUs (AMD EPYC).", "Together these used 5.7 vCPU-hours."]}}